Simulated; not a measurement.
{"formula": "InAsSe3", "space_group": "C2/m", "property": "point defect", "of": {"defect": "interstitial H"}, "method": {"name": "DD-RSH-CAM supercell at one k-point, with the atoms held where r²SCAN+rVV10 left them after a search in PBEsol, and corrected for its size", "program": "VASP 6.6.1, with our DFT code for the band gap and the permittivities, and pydefect 0.10.1 for the correction", "known_error": "Hydrogen's levels were 0.13 eV from measured ones on average in eight semiconductors."}, "notes": ["Charges from +1 to −1 were calculated, in a supercell of 50 atoms whose images lie 10.6 Å apart. There, at one mean-value k-point, away from Γ, VASP relaxed eleven defect structures with PBEsol, and then, with r²SCAN+rVV10, the best at each charge that the defect held. A relaxation stops, often at its first step in the second functional, once it is predicted to gain under 4 meV more in the first or 8 meV in the second, and that gain is counted. One that runs out of steps may have up to 50 meV left. The size correction (after Kumagai and Oba) uses a static permittivity of 5.8 to 12.4 by axis, from our DFT code's perturbation theory with r²SCAN. That functional gives this crystal a direct gap of only 0.45 eV, so the permittivity is a rough one, from a coarse k-mesh that avoids the points of high symmetry.", "Only its likeliest places were calculated, so a lower one may have been missed. Only the nearest neighbours are listed, so longer bonds may be left out."], "caution": "Some of these results are doubtful; see the notes after them.", "structure": {"cell": {"a": 16.908, "b": 3.679, "c": 10.614, "beta": 117.26}, "sites": [["In", "4i", 0.1568, 0, 0.3894], ["As", "4i", 0.441, 0, 0.2337], ["Se", "4i", 0.1451, 0, 0.9233], ["Se", "4i", 0.3182, 0, 0.4097], ["Se", "4i", 0.4313, 0, 0.8148]], "relaxed_in": "r²SCAN+rVV10", "starting_structure": "a calculated one from the Alexandria database"}, "values": {"host_band_gap_eV": 1.2, "stable_charges": [1, -1], "transition_levels": [{"charges": "+1/-1", "above_valence_band_eV": 0.91, "below_conduction_band_eV": 0.3}]}, "ground_state": {"method": "r²SCAN+rVV10", "program": "our DFT code", "energy_above_hull_meV_per_atom": 102, "magnetic_order": "none"}, "notes_on_the_results": {"notes": ["Those differ slightly, which adds to the error of any difference between the runs, and can by itself fail a check.", "VASP then ran DD-RSH-CAM on two of the defect's structures and on the perfect cell, with the atoms held. Those are the states that were stable in r²SCAN or might become so, and the hybrid hasn't tested any other charge. The valence-band top is the perfect cell's highest level, moved by r²SCAN's step from its k-point to the true top, and the gap of 1.2 eV is DD-RSH-CAM's by our DFT code. DD-RSH-CAM's share of exact exchange falls from 100% at short range to 14% at long range, which is the inverse of the crystal's electronic permittivity, and is half way between at 0.4 Å.", "As the Fermi level rises through the gap, the defect's charge goes from +1 to −1. (+1/−1) lies 0.91 eV above the valence-band top and 0.30 eV below the conduction-band bottom. It takes more than one electron at once (negative U), and there the charge 0 lies 0.25 eV higher by a hydrogen-like estimate.", "Counting from the valence-band top, the study from r²SCAN+rVV10's energies, in HSE06's gap of 0.9 eV, has (+1/−1) at 0.60 eV. That puts (+1/−1) 0.28 eV below HSE06's conduction-band bottom.", "At a charge of +1, it has 1 Se at 1.50 Å. At a charge of −1, it has 1 As at 1.56 Å.", "The remaining notes are on the crystal's structure and ground state.", "In r²SCAN+rVV10, a gap as narrow as this crystal's is often half the real one, or less."]}, "run_times": {"this_property": ["Our DFT code, r²SCAN DFPT permittivity and Born charges with their ground state (10 atoms, 144 k-points, further k-points of its own for the field's response): 2.6 min on 16 vCPUs (Intel Xeon).", "Our DFT code, RPA@r²SCAN dielectric matrix at one q-point with its ground state (10 atoms, 3 k-points, 1,224 empty bands, 150 eV screening cutoff): 41 s on 16 vCPUs (Intel Xeon).", "Our DFT code, DD-RSH-CAM single point (10 atoms, 81 k-points): 4.4 min on 16 vCPUs (Intel Xeon).", "Our DFT code, DD-RSH-CAM's screened stand-in single point with band energies (10 atoms, 81 k-points, bands at 8 k-points): 3.6 min on 16 vCPUs (AMD EPYC).", "Our DFT code, r²SCAN single point, 2 runs (10 atoms): 11 s (36 k-points) and 21 s (144 k-points) on 4 vCPUs (AMD EPYC).", "Our DFT code, r²SCAN single point with band energies, 2 runs (10 atoms, 81 k-points): 9 s (bands at 52 k-points) and 15 s (bands at 132 k-points) on 16 vCPUs (AMD EPYC).", "Our DFT code, r²SCAN single point with band energies, 3 runs (10 atoms, 81 k-points, bands at 10 k-points): 13 to 17 s each on 4 vCPUs (AMD EPYC), summing to 44 s.", "Our DFT code, HSE06 single point with band energies (10 atoms, 81 k-points, bands at 8 k-points): 4.2 min on 16 vCPUs (AMD EPYC).", "Our DFT code, r²SCAN single point with band energies (10 atoms, 81 k-points, bands at 4 k-points): 19 s on 4 vCPUs (Intel Xeon).", "Our DFT code, r²SCAN DFPT permittivity and Born charges with their ground state (10 atoms, 36 k-points): 2.7 min on 16 vCPUs (AMD EPYC).", "Our DFT code, r²SCAN DFPT Γ-point phonons with their ground state (10 atoms, 36 k-points): 16 min on 16 vCPUs (Intel Xeon).", "pydefect, finite-size charge corrections, 13 runs: 2 to 3 s each on 4 vCPUs (AMD EPYC), summing to 38 s.", "Its runs, timed or not, include those on the perfect crystal, and the semilocal search for the defect's structures."]}}